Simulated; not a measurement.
{"formula": "AuTl2", "space_group": "I4/mcm", "property": "relaxed structure and formation energy", "method": {"name": "r²SCAN", "program": "our DFT code", "known_error": "On alloys and other crystals with few anions or none in our tests, it missed measured formation enthalpies by 0.05 eV per atom and volumes by 1.5% on average. Its competing phases and elements may have used one too. Put on one zero, their energies agreed within 0.13 meV per atom in nine of ten, but about one magnetic run in fifty ended in another state."}, "notes": ["A learned potential took the relaxation's first steps, and DFT finished it. No distortion of lower symmetry was looked for, except any that an order of spins or orbitals brings, so the crystal may be unstable against one.", "The values with spin–orbit coupling rest on a further run, with no atom moved. All the others leave it out. In our tests on six compounds, our DFT code and VASP differed by 0.01 eV per atom on average in the coupling's effect on the formation energy.", "The hull is built from a list of measured and predicted phases of these elements, in the same method. Most of those were relaxed by a learned potential and then loosely by DFT, which in a few left the potential's cell as it was.", "In our tests the cohesive energies of 22 transition metals missed by 0.4 eV per atom on average, and a compound carries its elements' errors in proportion.", "Without spin–orbit coupling, which lowers free atoms of Tl, Pb, Bi and Po, the cohesive energy is too high.", "The states at the Fermi level are averaged over about 0.1 eV.", "The formation energy is relative to fcc Au and hcp Tl.", "The relaxed crystal is itself among the listed phases, one from the Materials Project."], "values": {"formation_energy_eV_per_atom": -0.036, "energy_above_hull_meV_per_atom": 21, "cohesive_energy_eV_per_atom": 2.57, "band_gap_eV": 0.0, "states_at_fermi_level_per_eV_per_atom": 0.34, "unenhanced_sommerfeld_coefficient_mJ_per_K2_per_mol_of_atoms": 0.8, "density_g_per_cm3": 13.1, "volume_Å3_per_atom": 25.59, "magnetic_order": "none", "formation_energy_with_spin_orbit_eV_per_atom": -0.005, "band_gap_with_spin_orbit_eV": 0.0, "states_at_fermi_level_with_spin_orbit_per_eV_per_atom": 0.41, "dimensions_of_bonding": 3, "is_polar": false, "nearest_neighbours_Å": {"Au–Au": 2.85, "Au–Tl": 3.12}, "neighbours": {"Au": "2 Au at 2.85 Å and 8 Tl at 3.12 Å", "Tl": "4 Au at 3.12 Å and 7 Tl (1 at 3.22, 2 at 3.46 and 4 at 3.64 Å)"}, "lowest_mixture_of_other_formulas": [{"formula": "AuTl3", "space_group": "Cmcm", "share_of_atoms": 0.667, "formation_energy_eV_per_atom": -0.04, "structure_is_from": "OQMD"}, {"formula": "AuTl", "space_group": "P2_1/m", "share_of_atoms": 0.333, "formation_energy_eV_per_atom": -0.056, "structure_is_from": "OQMD"}], "energy_above_that_mixture_meV_per_atom": 9}, "measured": ["Measured: band gap 0 eV (CuAl2 type (C16), metastable, a metal, no gap).", "Measured: volume 24.60 Å³/atom (diffraction)."], "structure": {"cell": {"a": 7.345, "c": 5.691}, "sites": [["Au", "4a", 0, 0, 0.25], ["Tl", "8h", 0.1549, 0.6549, 0]], "relaxed_in": "r²SCAN", "before_relaxation": {"source": "a calculated one from the Materials Project", "space_group": "I4/mcm", "cell": {"a": 7.35, "c": 5.691}, "sites": [["Au", "4a", 0, 0, 0.25], ["Tl", "8h", 0.1547, 0.6547, 0]]}}, "notes_on_the_results": {"notes": ["The crystal lies 21 meV per atom above another structure of this formula, one built by analogy with a form of AuIn₂, in space group Fm-3m. That structure has a formation energy of −0.057 eV per atom and 27.5 Å³ per atom, and is listed with 3 atoms in its primitive cell. On its own mesh of k-points, that structure's gap is zero in r²SCAN.", "No lower state came from starting with parallel spins."]}, "run_times": {"relaxation_and_ground_state": ["Our DFT code, r²SCAN single point, 5 runs (6 atoms): from 8 s (4×4×4 k-mesh, spin-polarised) to 16 s (9×9×9 k-mesh) on 4 vCPUs (AMD EPYC), summing to 55 s.", "Our DFT code, r²SCAN relaxation (6 atoms, 256 k-points, 5 steps): 15 s on 4 vCPUs (AMD EPYC).", "Our DFT code, r²SCAN single point with band energies (6 atoms, 7×7×7 k-mesh, bands at 149 k-points): 19 s on 4 vCPUs (AMD EPYC).", "Our DFT code, r²SCAN single point with density of states (6 atoms, 5×5×5 k-mesh, 10×10×10 k-mesh for the density of states): 9 s on 4 vCPUs (AMD EPYC).", "Our DFT code, r²SCAN+SOC single point with density of states (6 atoms, 5×5×5 k-mesh, 10×10×10 k-mesh for the density of states): 12 s on 16 vCPUs (AMD EPYC).", "Together these used 9.7 vCPU-minutes."]}}